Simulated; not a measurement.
{"formula": "Ag2PbZrCl8", "space_group": "P-1", "property": "electric field gradients and quadrupole couplings", "method": {"name": "r²SCAN+rVV10", "program": "dft", "known_error": "In our tests on 74 crystals, 83 quadrupole couplings of various elements lay typically 10% from the measured ones, and within 25% four times in five, though small ones can be far off."}, "notes": ["The gradients are for atoms at rest. Vzz is the tensor's principal value of largest size. A coupling is the size of eQVzz/h, for the isotope's tabulated quadrupole moment Q (Stone, IAEA, INDC(NDS)-0833, 2021). A site's number counts its element's sites in the structure's order.", "Spin–orbit coupling is left out, which can move the gradients at and beside Pb. In our tests it moved some heavy elements' by next to nothing, and Bi's in Bi₂Se₃ by over half.", "We haven't compared a gradient at Pb with measurement, so the known error doesn't cover it.", "The remaining notes are on the crystal's structure and ground state.", "r²SCAN+rVV10 puts Cu's and Ag's filled d levels too high, so such a compound's gap is typically 1 to 2 eV too narrow, and can close.", "With spin–orbit coupling a gap in r²SCAN+rVV10 is usually too narrow, so it needn't be nearer the real one than the gap without."], "caution": "Some of these results are doubtful; see the notes after them.", "values": {"sites": {"Ag": {"Vzz_1e21_V_per_m2": -7.55, "asymmetry": 0.43}, "Pb": {"Vzz_1e21_V_per_m2": -25.0, "asymmetry": 0.74}, "Zr": {"Vzz_1e21_V_per_m2": 5.38, "asymmetry": 0.63, "isotope": "91Zr", "quadrupole_coupling_size_MHz": 22.9, "highest_NQR_line_MHz": 6.44}, "Cl1": {"Vzz_1e21_V_per_m2": -4.03, "asymmetry": 0.71, "Vzz_axis": "at 78° to its shortest bond (to Zr)", "isotope": "35Cl", "quadrupole_coupling_size_MHz": 7.96, "highest_NQR_line_MHz": 4.3}, "Cl2": {"Vzz_1e21_V_per_m2": -6.21, "asymmetry": 0.56, "Vzz_axis": "at 88° to its shortest bond (to Zr)", "isotope": "35Cl", "quadrupole_coupling_size_MHz": 12.3, "highest_NQR_line_MHz": 6.45}, "Cl3": {"Vzz_1e21_V_per_m2": -5.6, "asymmetry": 0.87, "Vzz_axis": "at 88° to its shortest bond (to Zr)", "isotope": "35Cl", "quadrupole_coupling_size_MHz": 11.1, "highest_NQR_line_MHz": 6.19}, "Cl4": {"Vzz_1e21_V_per_m2": -5.48, "asymmetry": 0.42, "Vzz_axis": "at 84° to its shortest bond (to Ag)", "isotope": "35Cl", "quadrupole_coupling_size_MHz": 10.8, "highest_NQR_line_MHz": 5.57}}}, "structure": {"cell": {"a": 6.472, "b": 6.311, "c": 8.265, "alpha": 69.72, "beta": 88.46, "gamma": 78.96}, "sites": [["Ag", "2i", 0.4875, 0.2747, 0.2076], ["Pb", "1a", 0, 0, 0], ["Zr", "1b", 0, 0, 0.5], ["Cl", "2i", 0.0623, 0.2837, 0.2104], ["Cl", "2i", 0.1337, 0.2249, 0.6521], ["Cl", "2i", 0.3558, 0.7792, 0.501], ["Cl", "2i", 0.4135, 0.7398, 0.0849]], "relaxed_in": "r²SCAN+rVV10", "starting_structure": "a calculated one from the Alexandria database"}, "ground_state": {"method": "r²SCAN+rVV10", "program": "dft", "energy_above_hull_meV_per_atom": 45, "magnetic_order": "none"}, "notes_on_the_results": {"notes": ["By Löwdin's projections, Cl2's p orbital along the axis of Vzz holds 1.88 electrons, and the two across it 1.76 each on average; Cl3's p orbital along the axis of Vzz holds 1.87 electrons, and the two across it 1.78 each on average; Cl4's p orbital along the axis of Vzz holds 1.91 electrons, and the two across it 1.82 each on average. These counts move charge from anions to cations, so they compare only between sites with like neighbours, and to about 0.03 electron. In our tests an imbalance of under 0.2 electron followed the gradient poorly.", "Where the asymmetry is near 1, Vzz's sign and axis say little.", "The remaining notes are on the crystal's structure and ground state.", "The crystal's relaxation moved far from the starting structure."]}, "run_times": {"this_property": ["r²SCAN+rVV10 single point with electric field gradients (12 atoms, 144 k-points): 26 s on 16 vCPUs (Intel Xeon).", "r²SCAN+rVV10 single point (12 atoms, 144 k-points): 32 s on 16 vCPUs (Intel Xeon).", "Together these used 15 vCPU-minutes."]}}